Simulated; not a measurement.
{"property": "capture of carriers at a defect's level", "host": "β-Ga₂O₃", "formula": "Ga2O3", "space_group": "C2/m", "defect": "S on a site of O next to Zr on a site of Ga", "symbol": "S_O–Zr_Ga", "level": "(+2/+1)", "lies_on": "site 1 of O's 3 kinds (3 Ga at a mean 1.91 Å in the crystal) and site 2 of Ga's 2 kinds (6 O at a mean 2.00 Å in the crystal)", "series": ["Capture at the levels of S_O–Zr_Ga in β-Ga₂O₃", "Capture at the (+2/+1) level of S_O in β-Ga₂O₃, alone and with a neighbouring defect", "Capture at the (+2/+1) level of Zr_Ga in β-Ga₂O₃, alone and with a neighbouring defect"], "method": "Every value is calculated by DFT, and not measured, in our plane-wave PAW DFT code. Each is under its method's name: the screened hybrid HSE06; DD-r²SCAN, which is r²SCAN with a share of 1/ε∞ = 0.265 of unscreened exact exchange; the middle-range hybrid HISS; or plain r²SCAN, whose gap is too narrow. The cell has 170 sites, on r²SCAN's lattice, with one mean-value k-point and smooth cutoffs centred on 510 eV (HSE06 and HISS) and 540 eV (DD-r²SCAN and r²SCAN). Each charge's start came from a search of many sites, shapes and spins in r²SCAN and HSE06, on an earlier build. HSE06 relaxed those starts. To find two states that a downhill path joins, one charge's structure is then given the other charge and relaxed. Each method relaxed both states at those spins, and followed each along the line through the minima, with closed shells kept unpolarised. Lower electronic states were searched for at both minima's structures, and not at the other points. The points take a looser SCF tolerance than the default, which moved a test's energy by under 0.2 meV. Where the carrier leaves its orbital on the defect, the difference of the two curves is extended as a straight line. Levels have Kumagai and Oba's correction (Phys. Rev. B 89, 195205), and count from that method's own band edges. The ions beyond the cell are added, as a second vibration that a point charge displaces, to the relaxation energies, Huang–Rhys factors, light, barriers and cross-sections. Cross-sections follow Alkauskas, Yan and Van de Walle (Phys. Rev. B 90, 075202), on each method's anharmonic curves. All take HSE06's electron–phonon coupling with the bands within 26 meV of the edge, uncorrected for the cell's charge, and a point charge's Sommerfeld factor at HSE06's harmonic mean mass. That analysis is by our own code. There is no spin–orbit coupling, dispersion term, vibrational entropy or narrowing of the gap by vibrations.", "lab_check": {"result": "This kind missed most of the marks that were set before it was compared with measurements. Only its levels passed. The figures are HSE06's, mostly for Si, Ge and GaN, and no gate oxide or silicon nitride was checked.", "levels": "Passed in HSE06 and DD-r²SCAN, and missed in the other two. 55 of 57 were found, and missed by 0.13 eV on average (10% of the gap), and by up to 0.67. DD-r²SCAN's missed by 0.13, HISS's by 0.18 and r²SCAN's by 0.28. Differences within a host missed by 0.14 eV, which is 90% of their mean size, though those over 0.2 eV had the right sign in 93% of pairs. The only three in oxides (Ga₂O₃ and ZnO) were all about 0.4 eV too shallow (34 to 71% of their depth). HSE06's gaps of GaN and AlN are 8% too narrow, and the other hybrids' 5 to 16% too wide. Oxides' gaps may be further off.", "relaxation_energies": "Missed. 20 were too large by 0.17 eV on average (53% of the measured mean), as an offset and not a factor, and the other hybrids' were larger still. In GaN about 0.07 eV of that comes from how the measured ones are defined. Changes within a host were good to 28%, and those over 0.1 eV had the right sign in 96% of pairs. Ten phonon energies were 37% too low, largely as they leave out the ions beyond the cell.", "light": "Missed. All 16 energies were too low, by 0.45 eV on average (17%; DD-r²SCAN's missed by 12% and HISS's by 11%) and by up to 1.3 in ZnO, though changes over 0.2 eV within a host all had the right sign. Ten widths in GaN were within 11% on average, but their order was unreliable.", "cross_sections": "Missed badly. 30 of 44 got a value. The 16 that release under three times their relaxation energy were off by a median factor of 10, and by up to 10⁵. The other 14 were off by a median factor of about 6,000, and by up to 10¹⁰ or more, nearly all too low, as were all 7 at attractive centres.", "barriers": "Missed. The cross-sections' own had a value for only 11, which missed by 0.02 eV on average, or as much as their size. Of the 16 classical barriers on the curves, 8 were under 0.1 eV, and the rest were 0.12 to 2.3 eV. So a high barrier or a small cross-section here doesn't show that the real capture is slow."}, "known_error": "A random sample, of 69 levels of 25 defects, was repeated in HSE06 in a cell about twice as large, at one k-point. In gaps over 2 eV the levels moved by 0.3% of the gap on average, the relaxation energies by 1.5% of their mean and the barriers by 5% of theirs. In narrower gaps those were 1.3%, 7% and 27%, the last mostly in a few cases. Cross-sections typically moved under twofold, but at worst by over 10⁵ (in Ge). By the later, fuller set of those repeats, about one in nine distances between the minima, and one in seven Huang–Rhys factors, moved by 10% or more. Searching 26 crossings in all coordinates changed their barriers by about 20% of their mean, and lowered 5 by over 0.1 eV. In a small cell, VASP's HSE06 repeated 172 sums of the two relaxation energies to 0.3% of their mean in the wider gaps, and to 0.5% in the narrower. In one more it ended in another electronic state, and was 55% higher. A barrier that rests on an extended curve is rough. Searching 61 defects again, with three times the random moves, found a lower state at 7 of their 183 stable charges (4%).", "definitions": "Q is the mass-weighted distance along the straight line from the higher charge's minimum (x = 0) to the lower's (x = 1). A charge's relaxation energy is its energy at the other's structure above its own minimum. Its phonon energy is from the cell's curvature along Q about that minimum, and its Huang–Rhys factor counts the phonons in its relaxation. A barrier on the curves is the least classical energy at which the two states meet, with the carrier at its band's edge. Tunnelling or a crossing off the line can make a real activation energy far lower, and a repulsive centre's field adds to it. Marcus's is (released − λ)²/4λ, for the mean relaxation energy λ, where the two are within twofold. A capture is inverted if it releases more than the final charge's relaxation energy. Light's energies are vertical ones, between the level and that band's edge. They're given where they lie in the gap and both charges keep the carrier on the defect, and don't show that it glows. A width is at half height, for a Gaussian. It takes one vibration along the line for all those in the cell, and so is narrower than they would give wherever soft and stiff ones both take part. A cross-section is for direct capture by many phonons alone, into one final structure, and is the coefficient over √(3kT/m), with the density-of-states mass. It leaves out capture through excited or hydrogen-like states, other vibrations, Auger capture and light, so a real one can be far larger. The carrier is taken to be in its band, though many oxides trap holes by themselves. A host's atom between the sites, with an empty site beside it, has sometimes just swung aside by about 1 Å, with its bonds whole. A small v is a vacancy.", "notes_with_values_in_HSE06_unless_they_name_another_method": ["In this host HSE06 traps a hole with no defect, about 0.24 eV from its band's edge. So a defect binds one only by as much as its level is deeper than that.", "Some of these results are doubtful; see the notes after them."], "band_gap_eV": {"HSE06": 4.21, "DD-r²SCAN": 5.54, "HISS": 5.39, "r²SCAN": 3.02}, "level_above_valence_band_eV": {"HSE06": 0.77, "DD-r²SCAN": 1.4, "HISS": 1.24, "r²SCAN": 0.06}, "distance_between_the_minima_u½Å": {"HSE06": 2.99, "DD-r²SCAN": 2.97, "HISS": 2.94, "r²SCAN": 2.76}, "longest_move_of_an_atom_Å": {"HSE06": 0.26, "DD-r²SCAN": 0.26, "HISS": 0.28, "r²SCAN": 0.21}, "part_of_each_relaxation_energy_from_ions_beyond_the_cell_eV": 0.3, "states": [{"charge": 2, "net_spin_μB": 1, "structure_in_HSE06": "One S lies 0.60 Å from a 3-fold site of O, with 2 Ga at 2.23 to 2.34 Å, 3 O at 2.40 to 2.83 Å and 1 Zr at 2.59 Å. One Zr lies on a 6-fold site of Ga, with 5 O at 2.01 to 2.15 Å and 1 S at 2.59 Å. Those two atoms are 2.59 Å apart.", "relaxation_is_a_rough_one_from_an_extended_curve_in": "r²SCAN", "relaxation_energy_eV": {"HSE06": 0.96, "DD-r²SCAN": 1.05, "HISS": 1.09, "r²SCAN": 0.79}, "phonon_energy_meV": {"HSE06": 27, "DD-r²SCAN": 29, "HISS": 30, "r²SCAN": 23}, "Huang_Rhys_factor": {"HSE06": 28.0, "DD-r²SCAN": 30.0, "HISS": 30.0, "r²SCAN": 25.0}}, {"charge": 1, "net_spin_μB": 0, "structure_in_HSE06": "One S lies 0.49 Å from a 3-fold site of O, with 2 Ga at 2.19 to 2.29 Å, 1 Zr at 2.47 Å and 3 O at 2.79 to 2.83 Å. One Zr lies on a 6-fold site of Ga, with 5 O at 2.00 to 2.18 Å and 1 S at 2.47 Å. Those two atoms are 2.47 Å apart.", "relaxation_energy_eV": {"HSE06": 1.38, "DD-r²SCAN": 1.49, "HISS": 1.52, "r²SCAN": 1.08}, "phonon_energy_meV": {"HSE06": 32, "DD-r²SCAN": 34, "HISS": 35, "r²SCAN": 30}, "Huang_Rhys_factor": {"HSE06": 37.0, "DD-r²SCAN": 38.0, "HISS": 39.0, "r²SCAN": 30.0}}], "electron_capture": {"reaction": "S_O–Zr_Ga(+2) + e⁻ → S_O–Zr_Ga(+1)", "centre": "attractive", "energy_released_eV": {"HSE06": 3.44, "DD-r²SCAN": 4.14, "HISS": 4.15, "r²SCAN": 2.97}, "barrier_rests_on_an_extended_curve_in": "DD-r²SCAN and HISS", "Marcus's_barrier_eV": {"HSE06": 1.1, "DD-r²SCAN": 1.63, "HISS": 1.55, "r²SCAN": 1.1}, "emitted_light_eV": {"HSE06": 2.06, "DD-r²SCAN": 2.65, "HISS": 2.63, "r²SCAN": 1.88}, "its_width_at_0_K_eV": {"HSE06": 0.59, "DD-r²SCAN": 0.62, "HISS": 0.63, "r²SCAN": 0.54}, "absorbed_light_that_frees_the_carrier_eV": {"DD-r²SCAN": 5.19, "HISS": 5.23}, "doubts_on_the_cross_section": "With the coupling at S_O–Zr_Ga(+2) instead, HSE06 gives 5.5e-21 cm². An attractive centre often captures much faster through its hydrogen-like states.", "direct_multiphonon_cross_section_at_300_K_cm²": {"HSE06": 1e-22, "DD-r²SCAN": "under 1e-24", "HISS": "under 1e-24", "r²SCAN": 1.6e-22}, "in_HSE06": {"coupling_eV_per_u½Å": 0.002, "coupling_taken_at": "S_O–Zr_Ga(+1)", "Sommerfeld_factor_at_300_K": 15.0, "coefficient_at_300_K_cm³_per_s": 2.3e-15, "cross_section_cm²": {"150 K": 2.3e-24, "450 K": 2.1e-21}, "its_activation_energy_near_300_K_eV": 0.18}}, "hole_capture": {"reaction": "S_O–Zr_Ga(+1) + h⁺ → S_O–Zr_Ga(+2)", "centre": "repulsive", "energy_released_eV": {"HSE06": 0.77, "DD-r²SCAN": 1.4, "HISS": 1.24, "r²SCAN": 0.06}, "barrier_rests_on_an_extended_curve_in": "r²SCAN", "barrier_on_the_curves_eV": {"HSE06": 0.01, "DD-r²SCAN": 0.05, "HISS": 0.01}, "Marcus's_barrier_eV": {"HSE06": 0.03, "DD-r²SCAN": 0.0, "HISS": 0.0, "r²SCAN": 0.21}, "emitted_light_eV": {"DD-r²SCAN": 0.35, "HISS": 0.16}, "absorbed_light_that_frees_the_carrier_eV": {"HSE06": 2.15, "DD-r²SCAN": 2.89, "HISS": 2.76, "r²SCAN": 1.14}, "doubts_on_the_cross_section": "A point charge overstates the repulsion of so heavy or weakly screened a carrier.", "direct_multiphonon_cross_section_at_300_K_cm²": {"HSE06": 2e-19, "DD-r²SCAN": 9.1e-20, "HISS": 2.4e-19, "r²SCAN": 1.6e-22}, "its_range_among_the_hybrids_in_decades": 0.4, "in_HSE06": {"coupling_eV_per_u½Å": 0.022, "coupling_taken_at": "S_O–Zr_Ga(+2)", "Sommerfeld_factor_at_300_K": 1.4e-05, "coefficient_at_300_K_cm³_per_s": 1.2e-12, "cross_section_cm²": {"150 K": 7.4e-21, "450 K": 8.9e-19}, "its_activation_energy_near_300_K_eV": 0.1}}, "agreement_between_methods": {"the_level_lies": {"in the gap's lower half": "HSE06, DD-r²SCAN, HISS and r²SCAN"}, "the_lower_barrier_on_the_curves_is": {"the hole's": "HSE06, DD-r²SCAN, HISS and r²SCAN"}, "the_electron's_capture_is": {"inverted": "HSE06, DD-r²SCAN, HISS and r²SCAN"}, "the_hole's_capture_is": {"not inverted": "HSE06 and r²SCAN", "inverted": "DD-r²SCAN and HISS"}, "range_of_λ_among_the_hybrids_as_percent_of_its_mean": 11}, "atoms_in_HSE06": {"orbital_that_takes_the_carrier": "By Löwdin's projections at x = 0.5 and one k-point, which can make like atoms differ, it has 45% on S1 (mostly p) and 31% on O6 (mostly p), and 2% on the half of the atoms that is furthest from the defect.", "bonds_and_near_distances_that_change_most_Å_from_+2_to_+1": ["S1–O6 2.40 → 2.79", "O6–Ga6 2.111 → 1.900", "S1–Zr1 2.594 → 2.469", "Ga5–O6 2.020 → 1.938", "Ga5–O8 2.011 → 2.077", "O4–Zr1 2.117 → 2.175", "O4–Ga4 2.094 → 2.039"], "columns": "atom | place at x = 0, in Å from the defect's middle | move to x = 1, in Å | moments at x = 0 and 1, in μB | Bader charges likewise", "nearest_atoms": ["S1 | 0.45 0.93 -0.79 | -0.03 -0.13 0.12 | 0.43 0.00 | -0.76 -1.07", "Zr1 | -0.45 -0.93 0.79 | -0.09 0.01 0.03 | 0.05 0.00 | 2.68 2.67", "O1 | -0.57 -2.39 2.16 | 0.00 -0.05 0.02 | 0.02 0.00 | -1.34 -1.36", "O2 | -2.38 -0.78 0.23 | -0.06 -0.02 -0.01 | 0.01 0.00 | -1.34 -1.35", "O3 | -0.06 -2.40 -0.54 | -0.03 -0.01 0.03 | 0.00 0.00 | -1.34 -1.34", "O4 | 1.58 -0.84 1.38 | -0.03 -0.03 0.04 | 0.00 0.00 | -1.37 -1.37", "O5 | -0.56 0.78 2.09 | -0.01 -0.02 0.05 | 0.01 0.00 | -1.37 -1.37", "Ga1 | -0.65 0.74 -2.72 | 0.04 -0.01 0.11 | 0.01 0.00 | 1.88 1.86", "Ga2 | -0.44 2.43 0.77 | 0.01 -0.04 -0.04 | 0.01 0.00 | 1.97 1.95", "O6 | 2.33 2.14 -1.67 | 0.19 0.13 -0.12 | 0.37 0.00 | -1.12 -1.33", "O7 | 2.44 -0.84 -1.76 | 0.02 0.01 0.00 | 0.01 0.00 | -1.33 -1.34", "Ga3 | 2.87 2.24 0.14 | -0.07 0.00 -0.10 | 0.01 0.00 | 1.98 1.98", "Ga4 | 1.42 -2.35 2.82 | -0.01 0.00 0.00 | 0.00 0.00 | 2.05 2.05", "Ga5 | 2.76 0.65 -2.96 | -0.01 0.07 0.04 | 0.00 0.00 | 2.06 2.05", "Ga6 | 2.70 3.78 -2.94 | 0.05 0.00 0.02 | 0.01 0.00 | 2.05 2.06", "O8 | 2.90 -0.81 -4.33 | 0.00 0.01 0.01 | 0.00 0.00 | -1.34 -1.34"]}, "curves_in_HSE06": {"columns": "x | Q in u½Å | the cell's energy in eV above its own minimum, of S_O–Zr_Ga(+2) | of S_O–Zr_Ga(+1). Brackets mark a point that the curve leaves out, as one charge's electrons are changing their state there or before it, and a dash one that wasn't obtained.", "points": ["-1.70 | -5.09 | 2.493 | –", "-1.26 | -3.75 | 1.400 | (4.992)", "-0.84 | -2.52 | 0.615 | 3.583", "-0.43 | -1.29 | 0.154 | 2.200", "0.00 | 0.00 | 0.000 | 1.082", "0.25 | 0.75 | 0.048 | 0.611", "0.50 | 1.49 | 0.185 | 0.273", "0.75 | 2.24 | 0.398 | 0.069", "1.00 | 2.99 | 0.662 | 0.000", "1.36 | 4.05 | (1.099) | 0.145", "1.72 | 5.15 | (1.693) | 0.612", "2.08 | 6.22 | – | 1.417", "2.44 | 7.29 | – | 2.624"]}, "host_crystal": {"primitive_cell_Å": ["0.0000 3.0398 0.0000", "-1.3888 0.0000 5.6410", "6.1283 -1.5199 0.0022"], "supercell_matrix": [[-2, -2, -1], [-4, 1, 0], [1, -1, -2]], "nearest_image_Å": 12.6, "means_over_directions_in_r²SCAN": {"optical_permittivity": 3.78, "static_permittivity": 11.0, "mean_longitudinal_optical_phonon_meV": 80}, "masses_of_one_band_and_valley_in_HSE06": {"electron": {"density_of_states": 0.27, "harmonic_mean": 0.27}, "hole": {"density_of_states": 3.7, "harmonic_mean": 3.6}}}, "notes_on_the_results": {"notes_with_values_in_HSE06_unless_they_name_another_method": ["This S_O–Zr_Ga(+2) lies 0.02 eV above the lowest that was found at that charge, which lies on site 1 of Ga's 2 kinds (4 O at a mean 1.84 Å in the crystal) and site 1 of O's 3 kinds (3 Ga at a mean 1.91 Å in the crystal). The level between the two charges' lowest states, which needs a change of site, is at 0.79 eV from the valence band's edge.", "S_O–Zr_Ga(+2) is never the lowest charge (a negative U), by at least 0.51 eV: +3 and +1 are equal at 1.31 eV from the valence band's edge, though their lowest states and its own aren't all on one kind of site.", "In the search for starts this pair at +2 and +1 lay above its separated parts at every Fermi level, so there it isn't bound, and would last only while they can't move.", "When the lowest S_O–Zr_Ga(+2) was given an electron, it relaxed to a state 0.41 eV above the lowest S_O–Zr_Ga(+1), which lies on site 1 of O's 3 kinds (3 Ga at a mean 1.91 Å in the crystal) and site 2 of Ga's 2 kinds (6 O at a mean 2.00 Å in the crystal)."]}, "run_times": ["HSE06 relaxation and search for lower electronic states in our DFT code, 4 runs (170 atoms): 25 to 53 s each on one H100.", "HSE06 in our DFT code: both charges' relaxations, the points of both curves, and the searches for lower electronic states (170 atoms): 236 s on one H100.", "HSE06 relaxation of the perfect supercell, and band edges in the primitive cell, in our DFT code (170 atoms): 19 s on one H200.", "HSE06 electron–phonon couplings with the band edges in our DFT code (170 atoms): 171 s on one H100.", "DD-r²SCAN in our DFT code: both charges' relaxations, the points of both curves, and the searches for lower electronic states (170 atoms): 291 s on one H100.", "DD-r²SCAN relaxation of the perfect supercell, and band edges in the primitive cell, in our DFT code (170 atoms): 17 s on one H200.", "HISS in our DFT code: both charges' relaxations, the points of both curves, and the searches for lower electronic states (170 atoms): 271 s on one H100.", "HISS relaxation of the perfect supercell, and band edges in the primitive cell, in our DFT code (170 atoms): 51 s on one H200.", "r²SCAN in our DFT code: both charges' relaxations, the points of both curves, and the searches for lower electronic states (170 atoms): 789 s on 32 vCPUs (Intel Xeon 6975P-C).", "r²SCAN relaxation of the perfect supercell, and band edges in the primitive cell, in our DFT code (170 atoms): 20 s on 32 vCPUs (AMD EPYC)."]}